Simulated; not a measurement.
{"formula": "PdPt3Ag2", "space_group": "P-3m1", "property": "optical response and colour of a metal", "method": {"name": "r²SCAN", "program": "dft", "known_error": "In our tests on 21 metals, its reflectance near 633 nm missed the measured one by 4 percentage points in the median, but by 19 to 28 in copper, TiN and AuAl₂, and in an earlier test by 38 in VN."}, "notes": ["The spectrum is that of independent particles, without local fields or spin–orbit coupling. The free electrons' damping isn't calculated, but taken as 0.1 eV. The transitions between bands are smeared by 0.1 eV, and their lifetimes, which would smooth peaks and dips, are left out.", "A reflectance is a flat surface's at normal incidence, and the colour is that of its mirror reflection in daylight. They and ε are means over polarisations. The film is free-standing and has that mean ε, and the sunlight is AM1.5G. The sphere is far smaller than the wavelength, and a value for a range is a mean over photon energy.", "r²SCAN puts the filled d bands of Ag too high, so any transitions from them begin too low, in a true metal by some tenths of an eV. These are the figures of the magnetic order that is given, and can change much with that order. The plasma energy and colour can be far off if the moments are false.", "The lowest plasmon is taken as the first energy at which ε₁ rises through zero with an ε₂ under 2, or under 5 if that zero is sharp."], "caution": "The crystal's structure or ground state is in some doubt; see the notes after the results.", "structure": {"cell": {"a": 2.774, "c": 14.154}, "sites": [["Pd", "1a", 0, 0, 0], ["Pt", "1b", 0, 0, 0.5], ["Pt", "2d", "1/3", "2/3", 0.1626], ["Ag", "2d", "1/3", "2/3", 0.6691]], "relaxed_in": "r²SCAN", "starting_structure": "a calculated one from the Open Quantum Materials Database"}, "values": {"unscreened_plasma_energy_of_free_electrons_eV": 6.45, "least_unscreened_plasma_energy_over_polarisations_eV": 3.86, "polarisation_of_plasmon_and_onset": "across c", "lowest_plasmon_eV": null, "interband_onset_eV": null, "reflectance_percent": {"450 nm": 59, "550 nm": 65, "633 nm": 70, "650 nm": 71}, "permittivity_at_633_nm": {"ε1": -14, "ε2": 18}, "interband_ε2": {"0.5 eV": 78, "0.75 eV": 61, "1 eV": 35, "1.25 eV": 28, "1.5 eV": 24, "2 eV": 16, "3 eV": 11, "5 eV": 5.0}, "plasmonic_quality_−ε1/ε2_at_633_nm": 0.77, "colour_CIELAB": {"L*": 85, "a*": 2, "b*": 6, "C*": 6}, "sunlight_absorbed_by_an_opaque_piece_percent": 28, "daylight_through_a_10_nm_film_percent": 26, "width_of_hyperbolic_range_eV": 0.0, "absorption_of_a_small_sphere_in_water_um2_per_um3": {"400 to 700 nm": 18, "700 to 1350 nm": 3.2}, "mean_interband_ε2_from_800_to_2500_nm": 43}, "ground_state": {"method": "r²SCAN", "program": "dft", "energy_above_hull_meV_per_atom": 10, "magnetic_order": "ferromagnetic", "kind_of_order_is_decided_in_this_method": false}, "notes_on_the_results": {"notes": ["The free electrons' plasma energy is 6.45 eV (7.4 across c and 3.9 along c). The plasmon is given for light polarised across c, where the crystal conducts best. That polarisation's ε₁ first rises through zero at 5.95 eV, but with an ε₂ of 4.2 that is too damped to count as a plasmon. With such a loss a zero counts only if its width is under a fifth of its energy, and this one's width is more than that energy. That polarisation has no plasmon up to 24 eV.", "For light polarised across c, the ε₂ of the transitions between bands is already over 1 at 0.3 eV, the lowest energy that is looked at, so no onset is given.", "At 633 nm, depending on the polarisation, it reflects 73% across c and 65% along c, a contrast of 8 points.", "The absorption of a small sphere of it in water has no strong, clear peak between 0.5 and 5 eV, but rises to 94 μm² per μm³ by 5 eV. The sphere's plasmon needs ε₁ near −3.5 and a small ε₂.", "From 6.18 eV to 6.99 eV, ε₁ is negative for one polarisation and positive for another, and that is the widest of several such stretches. But to count as hyperbolic it has to be larger in size than ε₂ in both, and no such range is 0.05 eV wide. Within that stretch it comes nearest at 6.51 eV, where ε is −0.20 + 4.4i across c and 0.18 + 4.0i along c.", "The remaining notes are on the crystal's structure and ground state.", "The magnetic order is undecided, since the lowest states are too close to rank with confidence. DFT often gives a metal weak moments that the real one lacks, so this one's may not be real."]}, "run_times": {"this_property": ["r²SCAN single point with independent-particle optics (6 atoms, 1,200 k-points, 109 bands, k·p interpolation between the k-points, spin-polarised): 3.8 min on 4 vCPUs (AMD EPYC)."]}}